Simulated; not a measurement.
{"subject": "Diffusion of one Si adatom on Al(100)", "series": ["Adatoms on Al(100), in which the adatom changes", "Si adatoms on metals' fcc (100) faces, in which the substrate's metal changes"], "substrate": "The cell has Al₈₀ and one adatom, in 11.28 × 11.28 Å at 90°, and is 23.5 Å high. It was cut from the fcc crystal (a = 3.990 Å in r²SCAN+rVV10), with close-packed rows along x, and its lowest 32 atoms are held. The clean slab was relaxed in each semilocal method, also from one random shake, which found nothing lower by over 0.02 eV. No other reconstruction was tried, whatever the real face does.", "method": {"r²SCAN+rVV10": "Plane-wave PAW in the DFT code, with a cutoff of 450 eV (the middle of a smooth one), 3 × 3 k-points centred on Γ, Gaussian smearing of 0.15 eV extrapolated to zero, and a dipole correction. Sites and saddles were run without spin, unless a test of each found a lower magnetic state. Each site and saddle is converged to 0.03 eV/Å on DFT's own forces, and each saddle's DFT curvature along its path is negative or nearly zero, unless a doubt says otherwise. Forces had an SCF tolerance of 1e-6 eV an atom, which is looser than the default. Each energy had the default, and the program's search for lower electronic states.", "PBEsol": "Converged in the same way at its own lattice constant (+0.6%), with a cutoff of 420 eV. Its points began at r²SCAN+rVV10's, and it had no search of its own for other sites or paths.", "RPBE": "Converged in the same way at its own lattice constant (+1.9%), with a cutoff of 420 eV. Its points began at r²SCAN+rVV10's, and it had no search of its own for other sites or paths.", "search": "The learned potential PET-MAD-S v1.6.0, corrected to this case's 14 r²SCAN+rVV10 points, proposed the structures. From 4 unlike places it found 1 site and traced 1 path between sites, and 2 exchanges with one surface atom, of which DFT followed the lowest if it came within about 0.6 eV of the hops. Every energy here is DFT's, but which sites a saddle joins, and the stability of each point in other directions, rest on that corrected potential.", "left_out": "The energies have no zero-point or thermal part, and no spin–orbit coupling. The cell is neutral, and the surface has no defects but those named."}, "known_errors": ["Against 87 measured barriers on flat faces, mostly of metals, r²SCAN+rVV10's median error is 26% (0.08 eV), more often too high than too low, which misses our mark of 20%. Between cases that share an adatom or a substrate and differ by over 0.1 eV, it has the right order in 169 of 186 pairs, with a mean error of 47% of the mean difference. The measurements have errors too, and those of different laboratories sometimes differ severalfold. On the 67 that all three have, the median errors are 25% in r²SCAN+rVV10, 26% in PBEsol and 19% in RPBE.", "Against 26 measured adsorption energies of metal atoms, nearly all on metals, r²SCAN+rVV10's median error is 26% (0.53 eV; always guessing the measured median gives 15%), and it binds too strongly in 21. That misses our mark of 10%.", "A harder search from other starts, begun on another potential, was made for 24 random cases of this sort. It changed none of 31 barriers by over 0.03 eV, and 2 more had a value in only one of the searches. Rearranged structures are only met by chance, and it met one over 0.1 eV below the usual search's lowest in 1 of those cases. In one its lowest site was 1.6 eV (20%) higher.", "In 15 random cases on flat metals, two more layers with a finer k-mesh and more vacuum changed barriers by a mean of 0.01 eV (2% of their mean size) and at most 0.03 eV, and adsorption energies by a mean of 0.04 eV (1% or less of their mean size) and at most 0.14 eV. In 1 case the larger cell gave no barrier. In one more the two cells' lowest sites were unlike structures, 2.8 eV apart.", "In 11 random cases on flat metals, a wider cell changed barriers by a mean of 0.01 eV (3% of their mean size) and at most 0.07 eV, and adsorption energies by a mean of 0.04 eV (1% of their mean size) and at most 0.11 eV. In one more the two cells' lowest sites were unlike structures, 1.1 eV apart."], "meanings": "An adsorption energy is from the clean slab and the free atom, and is negative where the atom binds. A barrier for hopping is the highest saddle on the lowest route that was found from the adatom's lowest site to a copy of it, less that site's energy. A structure counts as rearranged, and not as a site, if an atom of the slab has left its place, or if the adatom lies over 2 Å below where it would touch the slab from above (by covalent radii). In an exchange the adatom takes a surface atom's place, and that atom becomes the adatom. Its barrier also counts from the lowest site.", "energies_eV": {"barrier for hopping, in the easiest direction": {"r²SCAN+rVV10": 1.0, "PBEsol": 0.917, "RPBE": 0.875}, "barrier for exchange with a surface atom": {"r²SCAN+rVV10": 0.612, "PBEsol": 0.381, "RPBE": 0.404}, "adsorption energy": {"r²SCAN+rVV10": -4.636, "PBEsol": -4.812, "RPBE": -4.184}}, "agreement_between_methods": ["The barrier for hopping spans 0.125 eV among these 3 methods, or 13% of their mean size.", "The adsorption energy spans 0.628 eV among these 3 methods, or 14% of their mean size.", "Of the easiest hop and exchange, exchange is lower in r²SCAN+rVV10, PBEsol and RPBE.", "They agree on the sign of each energy that more than one of them gives."], "rates_per_second": {"about": "At 25, 100, 250 and 400 °C, for crossing one copy of that saddle from the site that its barrier counts from, by transition-state theory with no tunnelling or recrossing. Every method takes r²SCAN+rVV10's prefactors, which treat the adatom alone, on a held slab, as a quantum harmonic oscillator. The prefactors haven't been checked against measurements, and an error of 0.1 eV in a barrier changes a rate 49-fold at 25 °C and 5.6-fold at 400 °C.", "hopping, in the easiest direction": {"prefactor": "5.2e12, 5.2e12, 5.2e12, 5.2e12 (from vibrations of 6.2, 6.2 and 7.3 THz at the site, and 6.3 and 8.8 THz across the saddle)", "r²SCAN+rVV10": "6.5e-5, 1.6e-1, 1.2e3, 1.7e5", "PBEsol": "1.7e-3, 2.1e0, 7.6e3, 7.0e5", "RPBE": "8.5e-3, 7.9e0, 1.9e4, 1.5e6", "fastest_over_slowest": "1.3e2, 49, 16, 8.6"}, "exchange with a surface atom": {"prefactor": "5.2e12, 5.2e12, 5.2e12, 5.2e12 (assumed to be that for hopping in the easiest direction, so these rates may be tenfold off or more)", "r²SCAN+rVV10": "2.4e2, 2.8e4, 6.6e6, 1.4e8", "PBEsol": "1.9e6, 3.7e7, 1.1e9, 7.2e9", "RPBE": "7.7e5, 1.8e7, 6.6e8, 4.9e9", "fastest_over_slowest": "8.0e3, 1.3e3, 1.7e2, 54"}}, "routes_in_r²SCAN+rVV10": {"barrier for hopping, in the easiest direction": "Routes of this height span the whole plane. On the corrected potential one of them has 1 move, of 2.8 Å, and advances by (2.8, 0.0) Å.", "barrier for exchange with a surface atom": "On the corrected potential the Al atom that is pushed out ends 3.8 Å from where the adatom was."}, "sites_and_saddles_in_r²SCAN+rVV10": {"lowest site": {"place": "a fourfold hollow", "nearest_neighbours_A": "4 Al at 2.56", "height_over_the_clean_slab's_outermost_atom_A": 1.6, "most_displaced_atom_of_the_slab": "Al, by 0.05 Å", "adatom's_Hirshfeld_moment_muB": 0.0, "change_in_the_work_function_eV": 0.19, "atoms_around_the_adatom_A": "Si 0.00 0.00 0.00; Al 1.44 1.44 -1.56; Al -1.44 1.44 -1.56; Al -1.44 -1.44 -1.56; Al 1.44 -1.44 -1.56; Al 0.00 0.00 -3.63"}, "saddle of the hop": {"energy_over_the_lowest_site_eV": 1.0, "place": "a bridge", "nearest_neighbours_A": "2 Al at 2.44", "height_over_the_clean_slab's_outermost_atom_A": 1.84, "most_displaced_atom_of_the_slab": "Al, by 0.12 Å", "adatom's_Hirshfeld_moment_muB": 0.0, "change_in_the_work_function_eV": 0.21, "adatom's_rough_share_of_the_motion_along_the_path": 0.91, "atoms_around_the_adatom_A": "Si 0.00 0.00 0.00; Al 1.49 0.00 -1.93; Al -1.49 0.00 -1.93; Al -1.39 -2.81 -1.79; Al 1.39 2.81 -1.79; Al 1.39 -2.82 -1.79; Al -1.39 2.82 -1.79; Al 0.00 1.42 -3.91; Al 0.00 -1.42 -3.91"}, "saddle of the exchange": {"energy_over_the_lowest_site_eV": 0.612, "nearest_neighbours_A": "3 Al at 2.47, 1 Al at 2.58", "height_over_the_clean_slab's_outermost_atom_A": 0.13, "most_displaced_atom_of_the_slab": "Al, by 1.83 Å, with its neighbours 1 Si at 2.47, 2 Al at 2.55, 1 Al at 2.72, 1 Al at 2.96 Å", "adatom's_Hirshfeld_moment_muB": 0.0, "change_in_the_work_function_eV": -0.13, "adatom's_rough_share_of_the_motion_along_the_path": 0.63, "atoms_around_the_adatom_A": "Si 0.00 0.00 0.00; Al -1.63 -1.63 0.87; Al -0.60 2.40 -0.12; Al 2.40 -0.60 -0.12; Al 0.90 0.89 -2.24; Al -1.96 0.87 -2.12; Al 0.88 -1.97 -2.12; Al 2.27 2.27 -0.17; Al -1.95 -1.95 -2.06; Al -3.63 -0.38 -0.11; Al -0.38 -3.63 -0.11; Al -3.40 2.35 -0.14; Al 2.35 -3.40 -0.14"}, "end of the exchange": {"nearest_neighbours_A": "1 Al at 2.52, 2 Al at 2.62, 1 Al at 2.65, 2 Al at 2.74, 1 Al at 2.78", "height_over_the_clean_slab's_outermost_atom_A": -0.18, "most_displaced_atom_of_the_slab": "Al, by 2.22 Å, with its neighbours 1 Si at 2.52, 2 Al at 2.61, 1 Al at 2.69 Å", "place": "in the place of the atom that it pushed out", "adatom's_Hirshfeld_moment_muB": 0.0, "change_in_the_work_function_eV": -0.09, "atoms_around_the_adatom_A": "Si 0.00 0.00 0.00; Al -1.42 -1.42 1.52; Al -0.15 2.61 0.17; Al 2.61 -0.15 0.17; Al 1.28 1.28 -1.94; Al -1.59 1.24 -1.85; Al 1.25 -1.59 -1.85; Al -1.56 -1.56 -1.69; Al -0.04 -3.23 0.24; Al -3.23 -0.04 0.24; Al 2.66 2.66 0.17; Al -0.17 -0.18 -3.85; Al -2.98 2.69 0.18; Al 2.69 -2.98 0.18"}}, "clean_surface": {"work_function_eV": {"r²SCAN+rVV10": 4.42, "PBEsol": 4.35, "RPBE": 4.24}}, "free_atom": {"moment_muB": {"r²SCAN+rVV10": 2.0, "PBEsol": 2.0, "RPBE": 2.0}}, "run_times": ["r²SCAN+rVV10 relaxation of a bulk metal in the DFT code (1 atoms): 7 s on 8 vCPUs (AMD EPYC).", "r²SCAN+rVV10 relaxation of a clean slab (80 atoms): 103 s on 16 vCPUs (AMD EPYC).", "search for sites and paths on the learned potential PET-MAD-S v1.6.0 (81 atoms): 154 s on 8 vCPUs (AMD EPYC).", "r²SCAN+rVV10 single points that steer the search in the DFT code, 2 runs (81 atoms): 54 to 72 s each on 16 vCPUs (Intel Xeon).", "search for sites and paths on the learned potential PET-MAD-S v1.6.0, corrected to the DFT points so far, 2 runs (81 atoms): 220 to 246 s each on 8 vCPUs (AMD EPYC).", "r²SCAN+rVV10 points that settle a minimum, and its search for lower states, in the DFT code, 2 runs (81 atoms): 176 to 182 s each on 16 vCPUs (Intel Xeon).", "r²SCAN+rVV10 points that settle a saddle, and its search for lower states, in the DFT code, 2 runs (81 atoms): 305 to 474 s each on 16 vCPUs (Intel Xeon).", "r²SCAN+rVV10 single point of a clean slab, with the search for lower states, in the DFT code (80 atoms): 111 s on 16 vCPUs (AMD EPYC).", "r²SCAN+rVV10 states of a free atom in the DFT code (1 atoms): 172 s on 8 vCPUs (AMD EPYC).", "r²SCAN+rVV10 single points for the adatom's vibrations in the DFT code, 2 runs (81 atoms): 132 to 142 s each on 16 vCPUs (AMD EPYC 9755).", "PBEsol relaxation of a bulk metal in the DFT code (1 atoms): 5 s on 8 vCPUs (AMD EPYC).", "PBEsol relaxation of a clean slab, 2 runs (80 atoms): 9 to 56 s each on 16 vCPUs (AMD EPYC).", "PBEsol single point of a clean slab, with the search for lower states, in the DFT code (80 atoms): 77 s on 16 vCPUs (AMD EPYC).", "PBEsol states of a free atom in the DFT code (1 atoms): 39 s on 8 vCPUs (AMD EPYC).", "PBEsol points that settle a minimum, and its search for lower states, in the DFT code (81 atoms): 186 s on 16 vCPUs (Intel Xeon).", "PBEsol points that settle a saddle, and its search for lower states, in the DFT code, 2 runs (81 atoms): 94 to 121 s each on 16 vCPUs (Intel Xeon).", "RPBE relaxation of a bulk metal in the DFT code (1 atoms): 6 s on 8 vCPUs (AMD EPYC).", "RPBE relaxation of a clean slab, 2 runs (80 atoms): 12 to 65 s each on 16 vCPUs (AMD EPYC).", "RPBE single point of a clean slab, with the search for lower states, in the DFT code (80 atoms): 87 s on 16 vCPUs (AMD EPYC).", "RPBE states of a free atom in the DFT code (1 atoms): 31 s on 8 vCPUs (AMD EPYC).", "RPBE points that settle a minimum, and its search for lower states, in the DFT code (81 atoms): 119 s on 16 vCPUs (Intel Xeon).", "RPBE points that settle a saddle, and its search for lower states, in the DFT code, 2 runs (81 atoms): 128 to 141 s each on 16 vCPUs (AMD EPYC, Intel Xeon)."]}